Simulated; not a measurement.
{"formula": "CaLaAgSe3", "space_group": "P2_1/m", "property": "band gap", "method": {"name": "HSE06, without phonons or spin–orbit coupling, but for the values that name the coupling", "program": "dft", "known_error": "In our tests on 80 compounds of Cu or Ag, HSE06 missed the measured gap by 0.35 eV on average, and was usually too narrow."}, "notes": ["Coordinates of k are in the reciprocal axes of the conventional cell."], "caution": "The crystal's structure or ground state is in some doubt; see the notes after the results.", "structure": {"cell": {"a": 8.486, "b": 4.165, "c": 9.228, "beta": 101.42}, "sites": [["Ag", "2e", 0.0893, 0.25, 0.0773], ["Ca", "2e", 0.1843, 0.25, 0.732], ["La", "2e", 0.6735, 0.25, 0.6779], ["Se", "2e", 0.0833, 0.25, 0.364], ["Se", "2e", 0.5839, 0.25, 0.3421], ["Se", "2e", 0.7493, 0.25, 1.0081]], "relaxed_in": "r²SCAN+rVV10", "starting_structure": "a calculated one from the Open Quantum Materials Database"}, "values": {"band_gap_eV": 1.57, "gap_type": "direct", "valence_top_at": "zone-boundary point k = (0, 0, 0.5)", "conduction_bottom_at": "zone-boundary point k = (0, 0, 0.5)", "least_direct_gap_eV": 1.57, "band_gap_with_spin_orbit_eV": 1.56}, "ground_state": {"method": "r²SCAN+rVV10", "program": "dft", "energy_above_hull_meV_per_atom": 87, "band_gap_eV": 1.15, "magnetic_order": "none"}, "notes_on_the_results": {"notes": ["The gap with spin–orbit coupling is HSE06's, less the 0.01 eV that the coupling takes from the gap in r²SCAN on this structure.", "The remaining notes are on the crystal's structure and ground state.", "The crystal's relaxation moved far from the starting structure."]}, "run_times": {"this_property": ["HSE06 single point with band energies (12 atoms, 48 k-points, bands at 2 k-points): 36 s on 16 vCPUs (AMD EPYC).", "r²SCAN single point, 2 runs (12 atoms): 12 s (36 k-points) and 28 s (120 k-points) on 4 vCPUs (AMD EPYC).", "r²SCAN single point with band energies (12 atoms, 36 k-points, bands at 85 k-points): 16 s on 16 vCPUs (AMD EPYC).", "r²SCAN single point with band energies (12 atoms, 36 k-points, bands at 24 k-points): 13 s on 4 vCPUs (AMD EPYC).", "r²SCAN+SOC single point with band energies (12 atoms, 36 k-points, with a search for the band edges over many further k-points): 21 s on 16 vCPUs (AMD EPYC).", "Together these used 23 vCPU-minutes.", "Of these, the runs added for a study of the band edges with spin–orbit coupling (methods run: r²SCAN, r²SCAN+SOC) used 13 vCPU-minutes.", "A calculation may also rest on runs that weren't added for it."]}}